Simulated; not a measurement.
{"formula": "CaF2", "space_group": "Fm-3m", "property": "the optical frequencies, with the atoms that move in each", "method": {"name": "lattice dynamics at Γ, starting from the crystal as relaxed in r²SCAN+D3", "program": "our DFT code", "run_in": "r²SCAN+D3", "as_run": ["Our DFT code calculated the vibrations at Γ by perturbation theory in r²SCAN+D3, for the relaxed crystal."], "in_general": "The harmonic frequencies at the zone centre of the primitive cell are calculated in the ground state's own method and magnetic order, for a metal or an insulator. They leave out the longitudinal shift, anharmonicity and the rest of the zone, so they can't show that a crystal is stable. Against 15 or more crystals' measurements, r²SCAN's and HSE06's highest frequency was typically 2 or 3% off, more if soft. Our DFT code gives the force constants, or VASP the forces on displaced atoms, from which our own scripts take them. The scripts impose the crystal's symmetry and the acoustic sum rule, and find the modes."}, "notes": ["Our DFT code calculated the vibrations at Γ by perturbation theory in r²SCAN+D3, for the relaxed crystal."], "structure": {"cell": {"a": 5.42}, "sites": [["Ca", "4a", 0, 0, 0], ["F", "8c", 0.25, 0.25, 0.25]], "relaxed_in": "r²SCAN+D3", "starting_structure": "a measured one from the Crystallography Open Database"}, "values": {"lowest_optical_vibration_at_Γ_in_cm⁻¹": 269, "highest_vibration_at_Γ_without_the_longitudinal_shift_in_cm⁻¹": 333}, "notes_on_the_results": {"notes": ["Optical vibrations at Γ in cm⁻¹, each with the element that has the largest share of its kinetic energy: 269 (×3, 51% F), 333 (×3, 100% F). In a polar crystal these are the transverse frequencies.", "Each element's frequency in cm⁻¹, if one of its atoms moved in every primitive cell, all in step, with the other atoms held, as a root mean square over sites and directions: Ca 188 and F 272. That leaves out the forces between an atom and its own copies, the nearest 3.8 Å away, so an atom that moved alone could be far faster. The root mean square of all the frequencies at Γ, with the three acoustic ones as zero, is 247 cm⁻¹."]}, "run_times": {"this_calculation": ["Our DFT code, r²SCAN+D3 DFPT Γ-point phonons with their ground state (3 atoms, 6×6×6 k-mesh): 30 s on 4 vCPUs (Intel Xeon)."]}}